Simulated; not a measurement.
{"formula": "C4H4N6O4", "space_group": "P2_1/c", "property": "band gap", "method": {"name": "HSE06, without phonons or spin–orbit coupling, but for the values that name the coupling", "program": "dft", "known_error": ""}, "notes": ["HSE06's band edges were sought on its k-mesh, at points where the ground state's bands lie at or near their edges, and where its own levels pointed to a narrower gap. So a place that symmetry doesn't fix is usually taken from those bands, and is only rough.", "Coordinates of k are in the reciprocal axes of the conventional cell."], "values": {"band_gap_eV": 2.58, "gap_type": "indirect", "valence_top_at": "near k = (0.07, 0, 0.26)", "conduction_bottom_at": "near k = (0.19, 0, −0.5)", "least_direct_gap_eV": 2.63, "least_direct_gap_at": "near k = (0.07, 0, −0.38)", "band_gap_with_spin_orbit_eV": 2.58}, "structure": {"cell": {"a": 8.961, "b": 12.795, "c": 6.243, "beta": 106.11}, "sites": [["C", "4e", 0.0387, 0.1145, 0.271], ["C", "4e", 0.0907, 0.2217, 0.2819], ["C", "4e", 0.2745, 0.0567, 0.2605], ["C", "4e", 0.3349, 0.1624, 0.2821], ["H", "4e", 0.0452, 0.1234, 0.7776], ["H", "4e", 0.1131, 0.705, 0.7287], ["H", "4e", 0.4409, 0.6327, 0.2173], ["H", "4e", 0.5105, 0.2638, 0.3024], ["O", "4e", 0.1577, 0.494, 0.2552], ["O", "4e", 0.2057, 0.6566, 0.209], ["O", "4e", 0.3048, 0.6196, 0.702], ["O", "4e", 0.4933, 0.0198, 0.7398], ["N", "4e", -0.0003, 0.6963, 0.7194], ["N", "4e", 0.1167, 0.5862, 0.2317], ["N", "4e", 0.1308, 0.037, 0.2565], ["N", "4e", 0.2383, 0.2405, 0.2902], ["N", "4e", 0.367, 0.533, 0.7397], ["N", "4e", 0.4799, 0.1873, 0.2924]], "relaxed_in": "r²SCAN+rVV10", "starting_structure": "a measured one from the Crystallography Open Database"}, "ground_state": {"method": "r²SCAN+rVV10", "program": "dft", "energy_above_hull_meV_per_atom": 463, "band_gap_eV": 1.88, "magnetic_order": "none"}, "notes_on_the_results": {"notes": ["At their nearest, the two edges' k-points lie 0.27 Å⁻¹ apart.", "Spin–orbit coupling doesn't change the gap in r²SCAN on this structure, and so is taken not to change HSE06's.", "The remaining notes are on the crystal's structure and ground state.", "Its volume ends 6% smaller than in the measured structure from which it began. The calculation leaves out thermal and zero-point expansion."]}, "run_times": {"this_property": ["HSE06 single point with band energies (72 atoms, 12 k-points, bands at 9 k-points): 58 s on 32 vCPUs (Intel Xeon).", "r²SCAN single point, 2 runs (72 atoms): 9 s (12 k-points) and 31 s (60 k-points) on 16 vCPUs (Intel Xeon).", "r²SCAN single point with band energies, 3 runs (72 atoms, 12 k-points): from 15 s (bands at 21 k-points) to 36 s (bands at 20 k-points) on 16 vCPUs (Intel Xeon), summing to 83 s.", "r²SCAN+SOC single point with band energies (72 atoms, 12 k-points, with a search for the band edges over many further k-points): 1.8 min on 16 vCPUs (Intel Xeon).", "Together these used 92 vCPU-minutes.", "Of these, the runs added for a study of the band edges with spin–orbit coupling (methods run: r²SCAN, r²SCAN+SOC) used 61 vCPU-minutes.", "A calculation may also rest on runs that weren't added for it."]}}